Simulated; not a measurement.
{"formula": "HfZnAl", "space_group": "P6_3/mmc", "property": "orbital make-up of the electronic states", "method": {"name": "r²SCAN, with Löwdin's projections of the states", "program": "our DFT code", "known_error": "In our tests on 61 crystals, our DFT code and VASP agreed within 0.05 eV on a centre and 1 point on a share nine times in ten, but another choice of orbitals often changes a share by 10 to 60% of itself, and typically moves a centre by 0.1 eV, or by 0.3 for an early metal's d and 0.7 for a metal's p."}, "notes": ["Our DFT code projects the states on free atoms' orbitals, made orthogonal by Löwdin's method, and our own script averages over energy, so counts and shares are approximate.", "A shell's centre is the mean energy of the middle 80% of its filled states, over all its element's atoms, and its marks are the means around their 10% and 90% points. Its count includes its share of the bonds, so a formally empty shell has one too.", "In our tests against measurement (in arXiv:1505.05245 and arXiv:2007.11150), r²SCAN put the d states of Zn and Cd 1.6 to 3.2 eV too high.", "Energies are from the Fermi level, and states are counted down to −17 eV. A shell may have gaps between its marks, so its centre is a mean and needn't be a level. Weight in a distant band can pull a mark far out, and the centre too.", "Densities of states are of both spins, and are converged to about 5%, except beside narrow peaks and in dips. Those at the Fermi level are averaged over about 0.1 eV, so beside a steep edge they take in its tail.", "The rest of the states lies in shells that aren't named, such as most elements' outer s, or in no orbital, as between the atoms. Most metals' empty p shells aren't projected on, so their neighbours' counts and shares take in part of that weight.", "These states are calculated without spin–orbit coupling, which would split Hf 5d."], "caution": "The crystal's structure or ground state is in some doubt; see the notes after the results.", "values": {"filled_shells": {"Hf 5d": {"electrons_per_atom": 3.4, "centre_eV": -2.25, "lower_mark_eV": -6.1, "upper_mark_eV": -0.4}, "Zn 3d": {"electrons_per_atom": 9.9, "centre_eV": -7.69, "lower_mark_eV": -8.0, "upper_mark_eV": -7.4}, "Al 3p": {"electrons_per_atom": 2.8, "centre_eV": -3.14, "lower_mark_eV": -7.2, "upper_mark_eV": -1.0}}, "states_at_the_fermi_level_per_eV_per_atom": 0.32, "mean_states_per_eV_per_atom_in_ranges_from_the_fermi_level": {"−1.5 to 0 eV": 0.51, "−0.3 to 0 eV": 0.35, "0 to 0.3 eV": 0.28, "0 to 1.5 eV": 0.36}, "shares_at_the_fermi_level_percent": {"Hf 5d": 72, "Al 3p": 15, "Zn 3d": 2, "the rest": 11}, "states_at_the_fermi_level_per_eV_per_atom_of_its_element": {"Hf 5d": 0.69, "Zn 3d": 0.017, "Al 3p": 0.15}}, "structure": {"cell": {"a": 4.319, "c": 6.273}, "sites": [["Hf", "2a", 0, 0, 0], ["Zn", "2c", "1/3", "2/3", 0.25], ["Al", "2d", "1/3", "2/3", 0.75]], "relaxed_in": "r²SCAN", "starting_structure": "a calculated one from the Open Quantum Materials Database"}, "ground_state": {"method": "r²SCAN", "program": "our DFT code", "energy_above_hull_meV_per_atom": 23, "magnetic_order": "none"}, "notes_on_the_results": {"notes": ["Within 1.5 eV of the Fermi level the density of states, per eV and atom and averaged over about 0.1 eV, is highest (0.85) at the upper end of that range. Within 1.5 eV of the Fermi level it is lowest (0.23) at +0.40 eV.", "The remaining notes are on the crystal's structure and ground state.", "The crystal's relaxation began in space group Pnma with 12 atoms in the primitive cell, and ended within 0.03 Å of the higher symmetry of space group P6_3/mmc.", "The crystal lies 23 meV per atom above another structure of this formula, one from the Materials Project in space group Imma."]}, "run_times": {"this_property": ["Our DFT code, r²SCAN single point with density of states (6 atoms, 600 k-points, 3,564-point k-mesh for the density of states): 38 s on 4 vCPUs (Intel Xeon)."]}}